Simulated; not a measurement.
{"formula": "C2H3F2NO", "space_group": "P2_1/c", "property": "band gap", "method": {"name": "HSE06, without phonons or spin–orbit coupling, but for the values that name the coupling", "program": "dft", "known_error": "In our tests on crystals of molecules or rare-gas atoms, HSE06's gap was 2 to 4.6 eV narrower than our G₀W₀'s and 3.8 narrower than one measured band gap, though 0.3 above one edge of absorption."}, "notes": ["HSE06's band edges were sought on its k-mesh, at points where the ground state's bands lie at or near their edges, and where its own levels pointed to a narrower gap. So a place that symmetry doesn't fix is usually taken from those bands, and is only rough.", "Coordinates of k are in the reciprocal axes of the conventional cell."], "structure": {"cell": {"a": 5.107, "b": 11.815, "c": 6.997, "beta": 130.69}, "sites": [["C", "4e", 0.1095, 0.1802, 0.4605], ["C", "4e", 0.2659, 0.1018, 0.6862], ["H", "4e", 0.1603, 0.2309, 0.0145], ["H", "4e", 0.3031, 0.5132, 0.5477], ["H", "4e", 0.3041, 0.5784, 0.7746], ["O", "4e", 0.1022, 0.0824, 0.7568], ["N", "4e", 0.4208, 0.5639, 0.7025], ["F", "4e", 0.2376, 0.6644, 0.2136], ["F", "4e", 0.2439, 0.1552, 0.3486]], "relaxed_in": "r²SCAN+rVV10", "starting_structure": "a measured one from the Crystallography Open Database"}, "values": {"band_gap_eV": 6.15, "gap_type": "indirect", "valence_top_at": "near k = (0.28, 0, 0.18)", "conduction_bottom_at": "Γ", "least_direct_gap_eV": 6.26, "least_direct_gap_at": "Γ", "band_gap_with_spin_orbit_eV": 6.15}, "ground_state": {"method": "r²SCAN+rVV10", "program": "dft", "energy_above_hull_meV_per_atom": 193, "band_gap_eV": 4.85, "magnetic_order": "none"}, "notes_on_the_results": {"notes": ["Spin–orbit coupling doesn't change the gap in r²SCAN on this structure, and so is taken not to change HSE06's.", "The remaining notes are on the crystal's structure and ground state.", "Its volume ends 12% smaller and its cell's b ends 8% shorter than in the measured structure from which it began. The calculation leaves out thermal and zero-point expansion."]}, "run_times": {"this_property": ["HSE06 single point with band energies (36 atoms, 16 k-points, bands at 6 k-points): 15 s on 16 vCPUs (AMD EPYC).", "r²SCAN single point (36 atoms, 30 k-points): 20 s on 4 vCPUs (Intel Xeon).", "r²SCAN single point (36 atoms, 112 k-points): 7 s on 16 vCPUs (AMD EPYC).", "r²SCAN single point with band energies, 2 runs (36 atoms, 30 k-points): 6 s (bands at 30 k-points) and 17 s (bands at 95 k-points) on 16 vCPUs (AMD EPYC).", "r²SCAN+SOC single point with band energies (36 atoms, 30 k-points, with a search for the band edges over many further k-points): 12 s on 16 vCPUs (AMD EPYC).", "Together these used 17 vCPU-minutes.", "Of these, the runs added for a study of the band edges with spin–orbit coupling (methods run: r²SCAN, r²SCAN+SOC) used 13 vCPU-minutes.", "A calculation may also rest on runs that weren't added for it."]}}